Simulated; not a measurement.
{"formula": "Ta2V4Au3C3", "space_group": "C2/c", "property": "Mössbauer parameters", "of": {"nucleus": "197Au"}, "method": {"name": "r²SCAN", "program": "dft", "known_error": "Those of linear gold(I) were 11 to 38% too small, and those of square-planar gold(III) up to 1.9 mm/s off, most of all where the measured one is near zero."}, "notes": ["Spin–orbit coupling is left out, which can move the gradients at and beside Ta and Au. In our tests it moved some heavy elements' by next to nothing, and Bi's in Bi₂Se₃ by over half.", "The line was fitted to shifts from −1.47 to +2.45 mm/s, so one outside that range may be further off."], "values": {"sites": {"Au1": {"isomer_shift_mm_per_s": null, "quadrupole_splitting_mm_per_s": -2.82, "Vzz_1e21_V_per_m2": -26.3, "asymmetry": 0.27, "Vzz_axis": "at 36° to its shortest bond (to V)"}, "Au2": {"isomer_shift_mm_per_s": null, "quadrupole_splitting_mm_per_s": -2.81, "Vzz_1e21_V_per_m2": -26.2, "asymmetry": 0.27, "Vzz_axis": "at 36° to its shortest bond (to V)"}}}, "structure": {"cell": {"a": 9.075, "b": 5.247, "c": 13.608, "beta": 102.83}, "sites": [["Ta", "8f", 0.0517, 0.0828, 0.9067], ["V", "8f", 0.109, 0.4159, 0.0775], ["V", "8f", 0.2246, 0.4169, 0.4224], ["Au", "4e", 0, 0.5462, 0.25], ["Au", "8f", 0.1856, 0.1029, 0.2502], ["C", "4c", 0.25, 0.25, 0], ["C", "8f", 0.0837, 0.251, 0.4999]], "relaxed_in": "r²SCAN", "starting_structure": "a calculated one from the Open Quantum Materials Database"}, "ground_state": {"method": "r²SCAN", "program": "dft", "energy_above_hull_meV_per_atom": 26, "magnetic_order": "none"}, "notes_on_the_results": {"notes": ["The parameters are for atoms at rest. Velocities are for the γ ray of 77.3 keV. The splitting has the sign of eQVzz, for the ground level's tabulated quadrupole moment Q of +547 mb (Stone, IAEA, INDC(NDS)-0833, 2021). A site's number counts its element's sites in the structure's order.", "At Au1 the isomer shift comes out as +3.72 mm/s.", "At Au2 the isomer shift comes out as +3.74 mm/s.", "By Löwdin's projections in the DFT code, Au1's d orbitals hold 9.58 electrons, and dxy + dx²−y² − (dxz + dyz)/2 − dz² is +0.08, with z along the axis of Vzz; Au2's d orbitals hold 9.58 electrons, and dxy + dx²−y² − (dxz + dyz)/2 − dz² is +0.07, with z along the axis of Vzz. These counts move charge from anions to cations, so they compare only between sites with like neighbours, and to about 0.03 electron. A positive imbalance makes Vzz more positive, but uneven p orbitals, which aren't counted, often outweigh it.", "The isomer shift is against a source in Pt, from the density at the nucleus by a straight line that is fitted to the measured shifts of 12 sites. It misses those by nearly a fifth of their range, so the shift isn't given as a value."]}, "run_times": {"this_property": ["r²SCAN single point with electric field gradients (24 atoms, 576 k-points): 2.4 min on 16 vCPUs (Intel Xeon).", "r²SCAN single point with electric field gradients on a coarser k-mesh as a check (24 atoms, 300 k-points): 4.9 min on 4 vCPUs (Intel Xeon).", "r²SCAN single point (24 atoms, 300 k-points): 47 s on 16 vCPUs (AMD EPYC).", "Together these used 70 vCPU-minutes."]}}